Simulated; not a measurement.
{"formula": "YRhCu2", "space_group": "I4/mmm", "property": "optical response and colour of a metal", "method": {"name": "r²SCAN", "program": "dft", "known_error": "In our tests on 21 metals, its reflectance near 633 nm missed the measured one by 4 percentage points in the median, but by 19 to 28 in copper, TiN and AuAl₂, and in an earlier test by 38 in VN."}, "notes": ["The spectrum is that of independent particles, without local fields or spin–orbit coupling. The free electrons' damping isn't calculated, but taken as 0.1 eV. The transitions between bands are smeared by 0.1 eV, and their lifetimes, which would smooth peaks and dips, are left out.", "A reflectance is a flat surface's at normal incidence, and the colour is that of its mirror reflection in daylight. They and ε are means over polarisations. The film is free-standing and has that mean ε, and the sunlight is AM1.5G. The sphere is far smaller than the wavelength, and a value for a range is a mean over photon energy. The dip is the lowest clear local minimum from 390 to 750 nm, and its place is only rough.", "r²SCAN puts the filled d bands of Cu too high, so any transitions from them begin too low, in a true metal by some tenths of an eV.", "The lowest plasmon is taken as the first energy at which ε₁ rises through zero with an ε₂ under 2, or under 5 if that zero is sharp. The strongest peak of energy loss can lie far higher. Over 8 eV ε₁ often grazes zero, so the plasmon can be many eV wide, and another zero could have counted. Its energy hasn't been tested against measurement."], "values": {"unscreened_plasma_energy_of_free_electrons_eV": 4.07, "least_unscreened_plasma_energy_over_polarisations_eV": 4.0, "polarisation_of_plasmon_and_onset": "none, as they are those of the mean ε", "lowest_plasmon_eV": 12.69, "interband_onset_eV": null, "reflectance_percent": {"450 nm": 47, "550 nm": 48, "633 nm": 52, "650 nm": 52}, "permittivity_at_633_nm": {"ε1": 4.8, "ε2": 27}, "dip_in_reflectance": {"wavelength_nm": 440, "reflectance_percent": 47}, "interband_ε2": {"0.5 eV": 19, "0.75 eV": 20, "1 eV": 18, "1.25 eV": 18, "1.5 eV": 19, "2 eV": 26, "3 eV": 15, "5 eV": 11}, "colour_CIELAB": {"L*": 76, "a*": 1, "b*": 2, "C*": 2}, "sunlight_absorbed_by_an_opaque_piece_percent": 48, "daylight_through_a_10_nm_film_percent": 22, "width_of_hyperbolic_range_eV": 0.0, "absorption_of_a_small_sphere_in_water_um2_per_um3": {"400 to 700 nm": 12, "700 to 1350 nm": 5.5}, "mean_interband_ε2_from_800_to_2500_nm": 19}, "structure": {"cell": {"a": 3.857, "c": 8.388}, "sites": [["Y", "2a", 0, 0, 0], ["Rh", "2b", 0, 0, 0.5], ["Cu", "4d", 0, 0.5, 0.25]], "relaxed_in": "r²SCAN", "starting_structure": "a calculated one from the Alexandria database"}, "ground_state": {"method": "r²SCAN", "program": "dft", "energy_above_hull_meV_per_atom": 112, "magnetic_order": "none"}, "notes_on_the_results": {"notes": ["The free electrons' plasma energy is 4.07 eV (4.0 across c and 4.2 along c). The mean ε₁ first rises through zero at 0.81 eV, but with an ε₂ of 22 that is too damped to count as a plasmon. The lowest zero that is sharp, or has little loss, is the plasmon at 12.69 eV.", "Up to 8 eV, the mean ε₂ of the transitions between bands has local peaks of 21 at 0.7 eV, 27 at 1.9 eV and 18 at 3.8 eV. It is already over 1 at 0.3 eV, the lowest energy that is looked at, so no onset is given. A clear window, in which it stays under 1 just above the plasmon, is looked for only where the plasmon lies under 5 eV.", "At 633 nm, by axis, ε is 5.3 + 36i across c and 4.0 + 9.0i along c. Depending on the polarisation, it reflects 61% across c and 35% along c, a contrast of 26 points.", "Between 0.5 and 5 eV, a small sphere of it in water absorbs with its most prominent peak at 4.60 eV, where its cross-section for each volume is 53 μm² per μm³ and ε is −2.2 + 6.4i for the polarisation that absorbs most. The sphere's plasmon needs ε₁ near −3.5 and a small ε₂.", "From 2.42 eV to 3.65 eV, ε₁ is negative for one polarisation and positive for another, and that is the widest of several such stretches. But to count as hyperbolic it has to be larger in size than ε₂ in both, and no such range is 0.05 eV wide. Within that stretch it comes nearest at 3.48 eV, where ε is −2.6 + 13i across c and 8.5 + 22i along c."]}, "run_times": {"this_property": ["r²SCAN single point with independent-particle optics (4 atoms, 972 k-points, 486-point k-mesh for the optics, 64 bands, k·p interpolation between the k-points): 38 s on 4 vCPUs (Intel Xeon)."]}}